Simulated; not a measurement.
{"formula": "Ba4PtAg", "space_group": "P4/mmm", "property": "orbital make-up of the electronic states", "method": {"name": "r²SCAN, with Löwdin's projections of the states", "program": "our DFT code", "known_error": "In our tests on 61 crystals, our DFT code and VASP agreed within 0.05 eV on a centre and 1 point on a share nine times in ten, but another choice of orbitals often changes a share by 10 to 60% of itself, and typically moves a centre by 0.1 eV, or by 0.3 for an early metal's d and 0.7 for a metal's p."}, "notes": ["Our DFT code projects the states on free atoms' orbitals, made orthogonal by Löwdin's method, and our own script averages over energy, so counts and shares are approximate.", "A shell's centre is the mean energy of the middle 80% of its filled states, over all its element's atoms, and its marks are the means around their 10% and 90% points. Its count includes its share of the bonds, so a formally empty shell has one too.", "Energies are from the Fermi level, and states are counted down to −12 eV, or −17 for Ba 5p. A shell may have gaps between its marks, so its centre is a mean and needn't be a level. Weight in a distant band can pull a mark far out, and the centre too.", "Densities of states are of both spins, and are converged to about 5%, except beside narrow peaks and in dips. Those at the Fermi level are averaged over about 0.1 eV, so beside a steep edge they take in its tail.", "The rest of the states lies in shells that aren't named, such as most elements' outer s, or in no orbital, as between the atoms. Most metals' empty p shells aren't projected on, so their neighbours' counts and shares take in part of that weight.", "The empty d shell of Ba is projected on for the shares, and not for the counts.", "The d shell of Ba is wide enough to take in part of the neighbours' states, so its weight at the Fermi level can be too high.", "These states are calculated without spin–orbit coupling, which would split Ba 5p and Pt 5d."], "values": {"filled_shells": {"Ba 5p": {"electrons_per_atom": 6.0, "centre_eV": -14.62, "lower_mark_eV": -15.0, "upper_mark_eV": -14.2}, "Pt 5d": {"electrons_per_atom": 9.5, "centre_eV": -3.0, "lower_mark_eV": -3.1, "upper_mark_eV": -2.9}, "Ag 4d": {"electrons_per_atom": 9.9, "centre_eV": -5.23, "lower_mark_eV": -5.3, "upper_mark_eV": -5.2}}, "states_at_the_fermi_level_per_eV_per_atom": 0.68, "mean_states_per_eV_per_atom_in_ranges_from_the_fermi_level": {"−1.5 to 0 eV": 0.56, "−0.3 to 0 eV": 0.41, "0 to 0.3 eV": 1.09, "0 to 1.5 eV": 1.33}, "shares_at_the_fermi_level_percent": {"Ba 5d": 81, "Pt 5d": 1, "Ag 4d": 1, "the rest": 17}, "states_at_the_fermi_level_per_eV_per_atom_of_its_element": {"Ba 5d": 0.82, "Pt 5d": 0.054, "Ag 4d": 0.026}}, "structure": {"cell": {"a": 5.541, "c": 7.916}, "sites": [["Ba", "4i", 0, 0.5, 0.236], ["Pt", "1a", 0, 0, 0], ["Ag", "1d", 0.5, 0.5, 0.5]], "relaxed_in": "r²SCAN", "starting_structure": "a calculated one from the Alexandria database"}, "ground_state": {"method": "r²SCAN", "program": "our DFT code", "energy_above_hull_meV_per_atom": 71, "magnetic_order": "none"}, "notes_on_the_results": {"notes": ["Within 1.5 eV of the Fermi level the density of states, per eV and atom and averaged over about 0.1 eV, is highest (1.60) at +0.40 eV. Within 1.5 eV of the Fermi level it is lowest (0.030) at the lower end of that range."]}, "run_times": {"this_property": ["Our DFT code, r²SCAN single point with density of states, 2 runs (6 atoms, 245 k-points, 1,296-point k-mesh for the density of states): 62 to 75 s each on 4 vCPUs (Intel Xeon).", "Of these, the runs added for the analysis of the shells (methods run: r²SCAN) used 4.1 vCPU-minutes.", "Of these, the runs added for the analysis of the Fermi level (methods run: r²SCAN) used 5.0 vCPU-minutes.", "A calculation may also rest on runs that weren't added for it."]}}